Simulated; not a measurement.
{"formula": "Ba4CaF10", "space_group": "I4/m", "property": "phonon spectrum", "method": {"name": "harmonic phonons by finite displacements in r²SCAN", "program": "The DFT code for the forces and phonopy 4.13 for the interpolation, with our own scripts for the force constants and sums", "known_error": "In our tests of r²SCAN on insulators without moments, the highest optical frequency at Γ, without any longitudinal shift, was typically 1.3% from the measured one (91 crystals) and the entropy at 298 K 1.2% (62), with nine in ten within about 6 and 4%, but one soft polar mode was 30% too low."}, "notes": ["The force constants are from frozen waves at 4 distinct wavevectors, on a superlattice that is at least 12 Å across.", "The LO–TO splitting is from Born charges and ε∞ found by perturbation theory with r²SCAN.", "The optical frequencies at Γ are without the shift of the longitudinal modes.", "The sums over the modes are given whether or not the crystal survives to each temperature, and leave out anharmonicity and thermal expansion.", "An instability between the calculated wavevectors could be missed, as could a weak one to a uniform strain.", "The Debye temperature is that of a Debye spectrum with the same mean frequency, and can lie far from the usual one, which rests on the sound waves.", "The dispersion's lines are in the reciprocal axes of the conventional cell, and run from Γ up to the wave that doubles the primitive cell. A point with * is interpolated, which is least sure for the lowest branches, and can make a real mode imaginary. At ζ = 0 the longitudinal modes have their shift for that direction.", "Wavevectors q are in the reciprocal axes of the conventional cell. After ≡ comes the shortest equivalent one.", "The remaining notes are on the crystal's structure and ground state.", "The gap of a halide in r²SCAN is typically 25 to 35% too narrow, by our tests."], "values": {"has_imaginary_modes": false, "highest_frequency_cm-1": 365, "optical_frequencies_at_gamma_cm-1": [90, 90, 106, 106, 108, 108, 108, 124, 138, 141, 155, 155, 156, 177, 177, 177, 177, 179, 179, 181, 188, 190, 190, 190, 198, 217, 217, 225, 225, 252, 253, 260, 260, 261, 266, 272, 272, 274, 316, 320, 323, 323], "highest_longitudinal_frequency_at_gamma_cm-1": 365, "frequencies_at_zone_boundary_cm-1": {"q = (1/2, 1/2, 0)": [52, 53, 59, 63, 89, 97, 98, 98, 102, 117, 126, 127, 128, 158, 159, 161, 168, 170, 170, 173, 182, 183, 190, 190, 194, 196, 196, 218, 222, 226, 237, 244, 251, 252, 253, 257, 261, 264, 269, 277, 316, 318, 333, 339, 355], "q = (1/2, 0, 1/2)": [63, 69, 71, 71, 74, 81, 90, 100, 105, 121, 128, 138, 146, 160, 163, 172, 174, 178, 183, 183, 186, 188, 195, 196, 202, 204, 206, 223, 228, 229, 232, 235, 239, 245, 251, 259, 268, 271, 272, 275, 298, 312, 318, 328, 340], "q = (0, 0, 1) ≡ (1, 0, 0)": [69, 71, 71, 73, 81, 81, 82, 103, 103, 108, 128, 132, 133, 157, 157, 169, 169, 171, 173, 176, 187, 187, 190, 191, 194, 194, 195, 196, 211, 211, 246, 246, 249, 249, 251, 259, 260, 263, 269, 269, 330, 338, 340, 340, 340]}, "dispersion_cm-1": {"(ζ, 0, 0)": {"ζ = 0": [0, 0, 0, 90, 90, 106, 106, 108, 108, 108, 124, 138, 141, 155, 155, 156, 177, 177, 177, 179, 179, 181, 182, 188, 190, 190, 198, 217, 217, 222, 225, 252, 253, 260, 260, 261, 265, 266, 272, 274, 316, 320, 322, 323, 365], "ζ = 1/2*": [41, 42, 74, 75, 81, 87, 98, 99, 108, 119, 122, 124, 139, 157, 158, 162, 168, 170, 174, 180, 181, 185, 188, 189, 192, 193, 194, 215, 218, 221, 238, 247, 250, 255, 259, 261, 261, 261, 268, 274, 320, 322, 328, 338, 357], "ζ = 1": [69, 71, 71, 73, 81, 81, 82, 103, 103, 108, 128, 132, 133, 157, 157, 169, 169, 171, 173, 176, 187, 187, 190, 191, 194, 194, 195, 196, 211, 211, 246, 246, 249, 249, 251, 259, 260, 263, 269, 269, 330, 338, 340, 340, 340]}, "(ζ, ζ, 0)": {"ζ = 0": [0, 0, 0, 90, 90, 106, 106, 108, 108, 108, 124, 138, 141, 155, 155, 156, 177, 177, 177, 179, 179, 181, 182, 188, 190, 190, 198, 217, 217, 222, 225, 252, 253, 260, 260, 261, 265, 266, 272, 274, 316, 320, 322, 323, 365], "ζ = 1/4*": [30, 30, 56, 78, 85, 88, 102, 105, 110, 118, 124, 130, 139, 153, 158, 161, 167, 172, 176, 178, 180, 184, 186, 190, 191, 195, 196, 215, 217, 224, 232, 252, 253, 256, 257, 258, 259, 263, 272, 276, 314, 318, 329, 331, 361], "ζ = 1/2": [52, 53, 59, 63, 89, 97, 98, 98, 102, 117, 126, 127, 128, 158, 159, 161, 168, 170, 170, 173, 182, 183, 190, 190, 194, 196, 196, 218, 222, 226, 237, 244, 251, 252, 253, 257, 261, 264, 269, 277, 316, 318, 333, 339, 355]}, "(0, 0, ζ)": {"ζ = 0": [0, 0, 0, 90, 90, 106, 106, 108, 108, 108, 124, 138, 141, 155, 155, 157, 177, 177, 177, 177, 179, 179, 182, 189, 190, 190, 198, 217, 217, 225, 225, 245, 252, 260, 260, 261, 266, 272, 272, 274, 316, 320, 323, 323, 365], "ζ = 1/2*": [62, 62, 73, 77, 77, 86, 89, 96, 112, 112, 120, 137, 158, 167, 167, 169, 169, 173, 173, 186, 186, 187, 193, 196, 204, 204, 207, 221, 221, 228, 235, 235, 241, 244, 256, 256, 270, 270, 272, 273, 311, 311, 314, 315, 352], "ζ = 1": [69, 71, 71, 73, 81, 81, 82, 103, 103, 108, 128, 132, 133, 157, 157, 169, 169, 171, 173, 176, 187, 187, 190, 191, 194, 194, 195, 196, 211, 211, 246, 246, 249, 249, 251, 259, 260, 263, 269, 269, 330, 338, 340, 340, 340]}}, "density_of_states": {"bin_width_cm-1": 20, "percent_of_modes": [0, 1, 2, 6, 7, 6, 5, 3, 13, 14, 5, 6, 11, 9, 0, 4, 5, 2, 0]}, "mean_frequency_cm-1": 192, "mean_frequency_by_element_cm-1": {"Ba": 111, "Ca": 186, "F": 225}, "debye_temperature_of_the_mean_frequency_K": 368, "widest_gap_cm-1": 21, "branch_groups": [{"branches": 40, "range_cm-1": [0, 277], "kinetic_energy_percent": {"F": 64, "Ba": 29}}, {"branches": 5, "range_cm-1": [298, 365], "kinetic_energy_percent": {"F": 91}}], "zero_point_energy_meV_per_atom": 35.7, "vibrational_free_energy_meV_per_atom": {"50 K": 35, "100 K": 32, "200 K": 16, "298 K": -11, "600 K": -135, "1000 K": -359}, "vibrational_entropy_J_per_K_mol_atoms": {"50 K": 2.6, "100 K": 9.3, "200 K": 21.7, "298 K": 30.5, "600 K": 47.2, "1000 K": 59.8}, "isochoric_heat_capacity_J_per_K_mol_atoms": {"50 K": 5.6, "100 K": 14.0, "200 K": 21.0, "298 K": 23.0, "600 K": 24.4, "1000 K": 24.8}, "isochoric_specific_heat_at_298_K_J_per_g_K": 0.443, "mean_on_site_force_constant_N_per_m": {"Ba": 123, "Ca": 90, "F": 61}, "rms_displacement_along_one_axis_at_298_K_Å": {"Ba": 0.09, "Ca": 0.096, "F": 0.114}, "rms_displacement_along_one_axis_at_0_K_Å": {"Ba": 0.037, "Ca": 0.051, "F": 0.067}, "rms_displacement_by_axis_at_298_K_Å": {"Ba": {"c": 0.089, "perpendicular to c": 0.09}, "Ca": {"c": 0.096, "perpendicular to c": 0.096}, "F": {"c": 0.114, "perpendicular to c": 0.114}}}, "structure": {"cell": {"a": 9.548, "c": 6.061}, "sites": [["Ba", "8h", 0.2044, 0.3981, 0], ["Ca", "2a", 0, 0, 0], ["F", "4d", 0, 0.5, 0.25], ["F", "16i", 0.0938, 0.1874, 0.2326]], "relaxed_in": "r²SCAN", "starting_structure": "a calculated one from the Alexandria database"}, "ground_state": {"method": "r²SCAN", "program": "dft", "energy_above_hull_meV_per_atom": 31, "magnetic_order": "none"}, "notes_on_the_results": {"notes": ["The zone's boundary is listed only where a wave doubles the cell. The softest mode there has 77% of its kinetic energy on Ba and 23% on F, and moves the atoms mostly along c."]}, "run_times": {"this_property": ["r²SCAN single point, 60 runs: from 10 s (15 atoms, 32 k-points) to 34 s (30 atoms, 16 k-points) on 4 vCPUs (AMD EPYC), summing to 26 min.", "r²SCAN DFPT permittivity and Born charges with their ground state (15 atoms, 32 k-points, further k-points of its own for the field's response): 11 s on 16 vCPUs (AMD EPYC).", "phonopy, phonon spectrum and thermal properties from given force constants (15 atoms): 5 s on 4 vCPUs (AMD EPYC).", "phonopy, phonon density of states from given force constants (15 atoms): 3 s on 4 vCPUs (AMD EPYC).", "phonopy, phonon dispersion from given force constants (15 atoms): 2 s on 4 vCPUs (AMD EPYC).", "Together these used 1.8 vCPU-hours."]}}